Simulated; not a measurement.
{"material": "amorphous SiO₂/largely crystalline HfO₂ with an oxide layer of 50% Nb and 50% Tl", "family": "dipole layers between amorphous silica and largely crystalline hafnia", "design": {"dopant": "Nb", "codopant": "Tl", "share": 50}, "added_cations_1e14_per_cm2": {"Nb": 3.63, "Tl": 3.63}, "method": "Learned potentials made this structure. NEP89 quenched the two films, and PET-MAD relaxed them, and then, with every mass set to 25 u, melted the middle of the stack at 5000 K, held it at 3200 K for 4.5 ps, cooled it to 1400 K in 9 ps and then to 100 K, and relaxed it. r²SCAN at 500 eV (PAW, Γ point, dipole correction) then relaxed it for up to 12 steps, towards 0.12 eV/Å. Atoms tagged 0 stayed where the potentials put them, and those tagged 2 moved as one body. The undoped stacks' and crystalline oxides' values were calculated beforehand in the DFT code, with the same PAW files. A threshold shift is the vacuum step of a blank, which is the same stack with a layer of HfO₂, less this stack's.", "check_against_measurements": "This method missed its check: for six elements, differences between mean shifts were 0.32 V off, where 0.25 was allowed and predicting no change gives 0.44. That supports a large change's direction, and not its size. The other quantities are unchecked. No measured shift was compared for Nb. No measured shift was compared for Tl.", "limits": "There is no silicon channel, gate metal or fixed charge, and the layer was put at the interface by hand. The potentials have no explicit long-range electrostatics. PET-MAD's energies favour large dipoles more than r²SCAN's do, so it probably exaggerates differences between layers. The slab's free faces can set its gap. The melt's height is fixed by an assumed volume for each oxide, which the added thickness mostly repeats.", "note": "This is one small glass. Its step scatters from glass to glass by 0.6 to 1.2 V, depending on the layer, so only the mean of many is a prediction. A state's shares are as the DFT code divides it among the atoms, and another division would give other shares.", "zero_of_the_shifts": "The blank only adds HfO₂ to HfO₂, which should shift nothing, yet its vacuum step lies 0.26 ± 0.05 V from that of the stack with no layer, for an unknown cause. So the zero of these shifts is unsure by about that much, and those from the blank were mostly more negative than the measured ones.", "threshold_shift_of_all_cells_V": {"mean": -0.577, "standard_error": 0.077, "cells": 125, "mean_from_the_stack_with_no_layer": -0.313}, "r2SCAN": {"vacuum_step_hafnia_less_silica_eV": -2.451, "slab_gap_eV": 2.243, "highest_filled_state_shares": {"Si": 0.03, "O": 0.59, "Hf": 0.0, "Tl": 0.37, "Nb": 0.0}, "lowest_empty_state_shares": {"Si": 0.0, "O": 0.36, "Hf": 0.14, "Tl": 0.0, "Nb": 0.5}, "threshold_shift_V": 0.758, "largest_force_left_eV_per_angstrom": 1.887, "dopants": {"Nb": {"effective_coordination_number": 4.14, "oxygen_bond_angstrom": 1.884, "share_of_its_oxygens_on_Si": 0.18, "share_of_its_oxygens_on_Hf": 0.82}, "Tl": {"effective_coordination_number": 3.77, "oxygen_bond_angstrom": 2.654, "share_of_its_oxygens_on_Si": 0.85, "share_of_its_oxygens_on_Hf": 0.31}}, "Si_O_Si_bridges": 41, "oxygens_on_one_Si": 15, "O_O_bonds": 0}, "structure_from_the_learned_potentials": {"cell_angstrom": [10.5, 10.5, 29.0], "elements": "Si O O O O O Si O O O O O Si Si O Si O O O Si O O O Si O Si Si Si O O Si Si O Si Si Si O O O Si Si O Si O O Si O O O O O Si O Si O O O O Si O Si O Si O O O O O O O O O O O O O O O Hf Hf O O O O O Hf Hf Hf Hf O O O O O O O Hf O Hf Hf O Hf O Hf Hf O O O O O Hf O O O O O O Hf O O O Hf O O Hf Hf O Hf O O Hf O Hf Hf O Hf O O O O O O Hf Hf O O O Tl Nb O Nb O Tl O Nb O O Tl Tl O O Nb O O", "tags": "11011111001111111000010010000111011000100000100000101010101000101110011111122212122121211121221121222221222111211212211212111112221221221112221111111111111111111111", "positions_angstrom": [[10.294, 1.213, 11.533], [0.975, 4.779, 12.692], [5.498, 1.942, 7.58], [5.174, 7.313, 11.442], [10.261, 10.179, 11.962], [3.517, 7.945, 9.624], [2.471, 6.803, 9.22], [0.579, 3.342, 15.006], [8.62, 5.064, 6.481], [3.021, 6.167, 7.787], [4.129, 1.684, 12.204], [8.017, 3.92, 11.173], [4.882, 8.433, 10.328], [8.063, 2.971, 12.503], [5.324, 4.919, 12.741], [5.503, 7.713, 15.225], [7.517, 6.33, 11.744], [2.45, 4.68, 5.578], [6.457, 4.384, 7.81], [3.416, 8.642, 6.042], [3.221, 0.674, 7.22], [8.075, 5.791, 9.121], [1.993, 8.897, 6.838], [6.089, 3.212, 6.758], [6.037, 9.214, 15.518], [8.752, 9.887, 7.103], [2.376, 6.126, 6.272], [6.188, 8.374, 7.593], [5.011, 3.895, 5.755], [3.911, 1.559, 9.664], [0.853, 5.924, 11.537], [3.684, 0.674, 11.027], [9.232, 0.253, 5.803], [8.368, 5.403, 10.67], [1.16, 3.358, 13.428], [0.744, 7.982, 7.364], [3.233, 3.182, 7.573], [9.786, 8.64, 7.275], [1.046, 7.564, 8.893], [7.53, 5.58, 7.597], [8.826, 3.444, 6.382], [0.48, 1.343, 7.421], [0.002, 1.269, 5.861], [3.533, 9.895, 5.011], [0.675, 7.34, 12.237], [3.462, 3.5, 5.974], [7.404, 2.807, 5.911], [4.726, 8.61, 6.975], [8.807, 0.345, 8.422], [3.287, 2.171, 5.067], [6.135, 7.211, 13.824], [3.953, 1.818, 8.122], [9.012, 5.579, 20.405], [2.821, 0.724, 5.614], [2.091, 5.808, 10.444], [9.991, 2.781, 5.454], [4.786, 9.911, 10.974], [9.069, 2.975, 7.924], [6.003, 6.34, 12.434], [6.768, 6.92, 7.175], [9.789, 1.638, 8.481], [0.836, 6.633, 6.434], [2.823, 0.369, 17.409], [7.237, 9.408, 6.929], [2.233, 0.073, 11.113], [10.409, 1.71, 9.965], [0.739, 2.144, 12.487], [3.229, 7.18, 5.361], [1.272, 0.677, 5.1], [9.961, 5.601, 10.762], [8.882, 3.474, 13.805], [6.073, 8.486, 9.203], [9.539, 7.126, 18.381], [6.09, 6.753, 19.12], [0.879, 2.344, 19.944], [10.113, 5.395, 23.939], [2.056, 5.401, 23.979], [7.624, 3.653, 22.171], [9.149, 2.581, 15.7], [0.908, 0.146, 23.559], [0.449, 7.914, 15.987], [10.15, 3.645, 21.982], [2.057, 8.894, 23.979], [2.727, 3.308, 13.876], [4.857, 5.407, 23.92], [0.725, 0.243, 20.085], [3.488, 8.9, 22.444], [9.494, 3.623, 19.524], [2.33, 3.696, 19.741], [5.156, 4.013, 18.211], [4.859, 1.906, 23.922], [10.048, 0.188, 18.564], [10.15, 7.147, 21.983], [4.899, 7.152, 21.962], [0.949, 5.29, 19.798], [6.349, 9.575, 19.264], [8.741, 5.403, 22.467], [9.631, 3.251, 17.584], [8.74, 1.903, 22.466], [0.908, 7.148, 23.561], [7.626, 7.155, 22.171], [6.149, 0.155, 23.554], [4.858, 8.904, 23.918], [4.282, 7.06, 19.681], [0.909, 3.646, 23.561], [2.37, 0.147, 22.161], [4.898, 3.65, 21.966], [3.071, 7.189, 18.053], [4.496, 4.161, 15.5], [6.602, 2.497, 12.911], [6.15, 3.654, 23.554], [6.225, 1.5, 19.962], [3.837, 8.907, 20.34], [7.298, 5.405, 23.983], [3.773, 2.193, 20.277], [2.372, 3.65, 22.164], [10.113, 8.903, 23.938], [2.44, 3.596, 15.996], [8.875, 1.78, 20.324], [2.059, 1.896, 23.978], [1.941, 9.62, 16.86], [6.15, 7.154, 23.551], [2.461, 4.026, 17.899], [0.884, 8.616, 20.052], [10.23, 9.67, 16.8], [4.792, 3.028, 13.45], [7.674, 1.108, 15.005], [3.489, 1.899, 22.447], [7.3, 1.906, 23.989], [7.622, 0.156, 22.172], [5.791, 3.414, 20.008], [7.297, 8.906, 23.984], [3.488, 5.402, 22.446], [4.634, 0.19, 19.698], [2.369, 7.15, 22.159], [8.74, 8.905, 22.465], [8.653, 8.833, 20.316], [4.458, 0.202, 17.583], [3.708, 5.239, 20.347], [4.897, 0.153, 21.965], [10.117, 1.897, 23.935], [10.148, 0.143, 21.98], [7.682, 7.951, 18.846], [7.879, 0.459, 19.07], [10.058, 0.761, 15.778], [7.527, 3.864, 19.37], [7.117, 1.355, 17.501], [7.301, 10.213, 12.688], [2.301, 7.429, 16.343], [3.872, 7.778, 15.288], [6.225, 0.596, 15.975], [6.028, 6.616, 16.347], [1.751, 9.453, 13.101], [8.263, 9.309, 17.451], [5.863, 4.695, 16.634], [5.034, 1.621, 15.051], [2.479, 1.694, 16.598], [9.464, 8.523, 10.516], [9.635, 6.45, 14.243], [2.491, 0.334, 19.046], [2.045, 5.708, 15.838], [10.487, 6.923, 19.956], [7.34, 3.857, 16.084], [8.748, 1.627, 11.91]]}, "structure_after_r2SCAN": {"cell_angstrom": [10.5, 10.5, 29.0], "elements": "Si O O O O O Si O O O O O Si Si O Si O O O Si O O O Si O Si Si Si O O Si Si O Si Si Si O O O Si Si O Si O O Si O O O O O Si O Si O O O O Si O Si O Si O O O O O O O O O O O O O O O Hf Hf O O O O O Hf Hf Hf Hf O O O O O O O Hf O Hf Hf O Hf O Hf Hf O O O O O Hf O O O O O O Hf O O O Hf O O Hf Hf O Hf O O Hf O Hf Hf O Hf O O O O O O Hf Hf O O O Tl Nb O Nb O Tl O Nb O O Tl Tl O O Nb O O", "tags": "11011111001111111000010010000111011000100000100000101010101000101110011111122212122121211121221121222221222111211212211212111112221221221112221111111111111111111111", "positions_angstrom": [[10.802, 1.149, 11.467], [1.053, 4.813, 12.613], [5.498, 1.942, 7.58], [5.208, 7.384, 11.421], [10.427, 10.144, 11.993], [3.502, 7.974, 9.59], [2.488, 6.812, 9.193], [0.89, 3.579, 14.972], [8.62, 5.064, 6.481], [3.021, 6.167, 7.787], [4.273, 1.737, 12.219], [8.306, 3.961, 11.123], [4.833, 8.49, 10.314], [8.409, 2.999, 12.442], [5.532, 5.019, 12.71], [5.873, 7.99, 15.06], [7.629, 6.397, 11.614], [2.45, 4.68, 5.578], [6.457, 4.384, 7.81], [3.416, 8.642, 6.042], [3.221, 0.674, 7.22], [8.158, 5.794, 9.07], [1.993, 8.897, 6.838], [6.089, 3.212, 6.758], [6.556, 9.408, 15.402], [8.752, 9.887, 7.103], [2.376, 6.126, 6.272], [6.188, 8.374, 7.593], [5.011, 3.895, 5.755], [3.952, 1.626, 9.671], [0.962, 5.985, 11.509], [3.607, 0.844, 11.051], [9.232, 0.253, 5.803], [8.513, 5.452, 10.603], [1.422, 3.459, 13.38], [0.744, 7.982, 7.364], [3.233, 3.182, 7.573], [9.786, 8.64, 7.275], [1.058, 7.567, 8.892], [7.53, 5.58, 7.597], [8.826, 3.444, 6.382], [0.48, 1.343, 7.421], [0.002, 1.269, 5.861], [3.533, 9.895, 5.011], [0.839, 7.371, 12.277], [3.462, 3.5, 5.974], [7.404, 2.807, 5.911], [4.726, 8.61, 6.975], [8.807, 0.345, 8.422], [3.287, 2.171, 5.067], [6.415, 7.372, 13.679], [3.953, 1.818, 8.122], [9.582, 6.417, 20.205], [2.821, 0.724, 5.614], [2.186, 5.827, 10.43], [9.991, 2.781, 5.454], [4.467, 9.918, 10.979], [9.069, 2.975, 7.924], [6.158, 6.448, 12.342], [6.768, 6.92, 7.175], [9.789, 1.638, 8.481], [0.836, 6.633, 6.434], [3.374, 0.773, 17.299], [7.237, 9.408, 6.929], [1.997, 0.645, 11.14], [10.526, 1.701, 9.906], [0.999, 2.183, 12.573], [3.229, 7.18, 5.361], [1.272, 0.677, 5.1], [10.079, 5.78, 10.69], [9.122, 3.59, 13.779], [6.036, 8.58, 9.203], [10.316, 8.024, 18.239], [6.615, 7.451, 18.956], [1.47, 2.992, 19.857], [10.746, 6.083, 23.816], [2.689, 6.088, 23.856], [8.257, 4.34, 22.048], [9.457, 2.795, 15.67], [1.541, 0.833, 23.436], [0.956, 8.343, 15.776], [10.783, 4.332, 21.859], [2.69, 9.582, 23.856], [3.011, 3.55, 13.764], [5.491, 6.094, 23.798], [1.324, 0.921, 19.961], [4.121, 9.587, 22.321], [10.084, 4.266, 19.346], [2.943, 4.324, 19.607], [5.604, 4.521, 18.133], [5.492, 2.594, 23.799], [10.62, 0.699, 18.486], [10.783, 7.834, 21.86], [5.532, 7.839, 21.839], [1.534, 5.898, 19.661], [6.983, 10.217, 19.254], [9.374, 6.09, 22.344], [10.115, 3.697, 17.501], [9.374, 2.59, 22.343], [1.541, 7.835, 23.438], [8.259, 7.842, 22.048], [6.782, 0.842, 23.431], [5.491, 9.592, 23.795], [4.804, 7.713, 19.496], [1.543, 4.334, 23.438], [3.003, 0.834, 22.038], [5.531, 4.338, 21.843], [3.569, 7.666, 17.908], [4.836, 4.256, 15.376], [6.882, 2.579, 12.761], [6.784, 4.341, 23.431], [6.82, 2.18, 19.688], [4.449, 9.556, 20.217], [7.931, 6.092, 23.86], [4.374, 2.82, 20.196], [3.006, 4.338, 22.041], [10.746, 9.591, 23.815], [2.76, 3.932, 15.858], [9.462, 2.454, 20.191], [2.693, 2.584, 23.856], [2.44, 10.008, 16.887], [6.784, 7.842, 23.428], [2.912, 4.404, 17.75], [1.57, 9.273, 20.031], [10.724, 9.989, 16.798], [5.085, 3.096, 13.376], [8.143, 1.216, 14.765], [4.122, 2.587, 22.324], [7.934, 2.594, 23.866], [8.255, 0.844, 22.049], [6.391, 4.082, 19.878], [7.931, 9.593, 23.862], [4.122, 6.089, 22.323], [5.236, 0.831, 19.574], [3.003, 7.837, 22.036], [9.373, 9.593, 22.342], [9.292, 9.558, 20.24], [5.024, 0.587, 17.485], [4.308, 5.902, 20.221], [5.53, 0.84, 21.842], [10.751, 2.584, 23.812], [10.782, 0.831, 21.857], [8.295, 8.537, 18.88], [8.49, 1.082, 18.945], [10.483, 1.052, 15.766], [8.116, 4.59, 19.282], [7.883, 1.833, 17.204], [7.526, 10.44, 12.404], [2.751, 7.82, 16.186], [4.259, 8.22, 15.092], [6.8, 0.784, 15.863], [6.263, 6.861, 16.189], [1.922, 9.428, 13.112], [8.691, 9.813, 17.369], [6.191, 4.973, 16.423], [5.538, 1.728, 14.961], [3.026, 2.045, 16.415], [9.528, 8.6, 10.501], [9.958, 6.59, 14.268], [3.088, 0.97, 18.928], [2.513, 6.08, 15.736], [11.18, 7.61, 19.843], [7.727, 4.202, 15.974], [9.165, 1.685, 11.927]]}, "run_times": ["melt and quench of 2 cells with the learned potential PET-MAD, 64 runs (164 atoms): 2,164 to 11,485 s each on 4 vCPUs (AMD EPYC, Intel Xeon).", "r²SCAN relaxation, 126 runs (164 atoms): 118 to 1,470 s each on 16 vCPUs (AMD EPYC, Intel Xeon).", "HSE06 single point, 4 runs (164 atoms): 446 to 1,003 s each on 16 vCPUs (AMD EPYC, Intel Xeon)."]}